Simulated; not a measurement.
{"film": "amorphous In–Ga–Zn oxide (In:Ga:Zn = 3:1:2)", "defect": "an oxygen vacancy", "method": "Plane-wave PAW DFT in VASP 6.6.1, with the potentials In_d, Ga_d_GW, Zn, O and H, at 450 eV, in a periodic amorphous cell of about 72 metal atoms, made self-consistent at the one k-point (¼, ¼, ¼). Each run begins with a rough one in PBEsol, which in a charged cell gives a BRMIX warning, as it starts from neutral atoms. Every run is a single point at a structure that r²SCAN relaxed in our DFT code, in a cell that a learned potential had quenched. A defect's structure is a minimum from a search about one site. It needn't be the lowest there, nor its charge the stable one. The cell has one defect for about 100 O, and a uniform background cancels any charge. Its O are matched to the perfect film's by the least movement, which also names any vacant site, and a distance from the defect is from the nearest of that site and its H. The O K edge is the absorption of X-rays by one O's 1s electron, in the dipole approximation, as the mean of three polarisations. The cell is made self-consistent, without spin, with a whole 1s electron or half of one taken from that O and from the cell, in the meta-GGA r²SCAN or LAK. With that density held, the empty levels are found at four special k-points. A line's energy is its level, plus the cost in total energy of the whole hole in the same functional, plus one constant for each method, which puts crystalline ZnO's highest peak at 537.6 eV, the median of seven published spectra, which span 1.1 eV. Lines are Gaussians, 1 eV wide at half height, and there are no vibrations or excitations of a second electron. Everything is for 528 to 548 eV. The edge is where the cross-section first reaches 0.25 Mb, the mean energy is weighted by it, and a peak is a maximum that stands out by 3% of the highest. An initial-state shift is the depth of r²SCAN's 1s level with no hole, less the mean in the perfect cell. For that, the levels of the half of the atoms that lie furthest from the defect are aligned with the perfect cell's. The O is the hydroxyl's, or at a vacancy the one within 4 Å whose level the vacancy changes most, up or down. It's compared with the O at the same site of the perfect film. A film's spectrum would be the mean over all its O. In, Ga and Zn count as bonded to O within 2.65, 2.35 and 2.5 Å, and to H within 2.45, 2.2 and 2.25, and H to O within 1.3.", "film's_making": "The film is modelled by 7 cubic, periodic and stoichiometric cells of 168 atoms, with no surface and no hydrogen of their own. A learned potential cooled each from a melt, at 10 K/ps from 1,900 to 700 K, at no pressure. 1 more of this film's cells was dropped for beginning to crystallise. r²SCAN relaxed the cells to zero pressure, though a cube keeps a shear stress of about 1 GPa, and aged them: it put a vacancy (neutral, and +2) or a proton at each O, or a hydride beside each metal atom, relaxed, undid that and relaxed again, and kept any form that was over 0.04 eV lower with no O–O or metal–metal bond. A wider search can still find lower ones. A sputtered or ALD film isn't made so, and its structure may differ.", "known_errors": "At three sites in r²SCAN with a whole hole, a 3×3×3 mesh in place of the four k-points changed the cross-section by 1% on average, and moved the edge and peaks by at most 0.1 eV, though a faint peak can come or go. No larger cell was tried, and no second code has repeated a spectrum.", "lab_check": "Six measured peaks of crystalline β-Ga₂O₃, In₂O₃ and Mg(OH)₂ were compared with our nearest ones. On the scale that we had fixed beforehand, from the highest peaks of ZnO and MgO, r²SCAN's with a whole hole were 1.0 eV off on average, or 30% of the peaks' spacing, which misses our bar of 15%. That matched different peaks of MgO, so after seeing the spectra we set the scale here on ZnO alone. On it the miss is 0.5 eV (15%) with a whole hole in either functional, which is no fresh test. Half a hole does as well on the oxides, but gives no separate first peak in the hydroxide. The heights weren't checked, and we found no measured spectrum of a film like these or of a defect.", "series": "O K edges: oxygen vacancies in amorphous In–Ga–Zn oxide (In:Ga:Zn = 3:1:2)", "cell": {"name": "cell 2, site 143", "atoms_with_no_defect": "In36 Ga12 Zn24 O96", "side_Å": 12.87, "film's_density_g/cm³": 6.19}, "charge": "0", "metals_about_the_vacant_site_in_the_perfect_film": "In3Zn", "atoms_within_4_Å_of_the_defect_or_described_below,_by_their_numbers_in_this_cell,_xyz_in_Å": "the vacant site: 0.00 0.00 0.00; Zn 71: 0.59 -0.28 -1.32; In 22: -0.53 1.90 -0.37; O 109: -1.10 -0.48 2.02; In 32: 0.84 0.28 2.20; O 117: -0.86 -1.66 -1.66; O 118: 0.92 -2.30 0.71; In 26: -1.23 -2.25 0.71; O 88: 0.24 2.31 1.86; O 94: 2.56 -0.82 -1.37; O 72: 2.62 1.00 1.18; O 80: 0.59 0.69 -3.02; O 82: -3.07 -1.11 0.18; O 155: -2.12 1.39 -2.13; In 33: -2.98 0.55 1.58; O 123: -2.55 2.27 0.30; Zn 49: 2.01 -2.82 -0.75; In 28: -2.83 -0.75 -2.02; In 29: 3.61 0.99 -0.79; O 150: 1.71 -1.22 3.34; Zn 65: 2.14 2.88 1.69", "about_this_form": ["In r²SCAN this form's highest filled level lies 0.3 to 0.7 eV under the conduction edge. ", "The film doesn't go back once this defect is undone, so its changes include a lasting rearrangement."], "O": "atom 88", "is": "the most changed O within 4 Å", "neighbours_(and_how_many_O_each_metal_has)": "Zn at 1.99 Å (4 O), In at 2.14 Å (5 O), In at 2.30 Å (5 O), In at 2.39 Å (4 O)", "from_the_defect_Å": 2.97, "in_the_perfect_film": "Zn at 1.98 Å (4 O), In at 2.16 Å (5 O), In at 2.17 Å (6 O), In at 2.59 Å (5 O)", "moved_from_there_Å": 0.29, "initial-state_shift_in_r²SCAN_eV": -0.14, "of_which_the_change_from_the_perfect_film_eV": 0.42, "absorption_in_the_perfect_film": {"cross-section_in_Mb_at_every_0.5_eV_from_528_eV": {"r²SCAN, whole hole": "0.00 0.00 0.00 0.01 0.03 0.08 0.20 0.36 0.53 0.66 0.68 0.66 0.69 0.68 0.69 0.72 0.76 0.86 0.92 0.81 0.69 0.68 0.65 0.63 0.62 0.57 0.47 0.37 0.35 0.34 0.31 0.28 0.29 0.33 0.37 0.41 0.42 0.38 0.36 0.39 0.39", "r²SCAN, half a hole": "0.00 0.00 0.01 0.03 0.07 0.16 0.28 0.42 0.60 0.69 0.65 0.65 0.71 0.70 0.68 0.76 0.91 1.04 1.07 0.94 0.88 0.83 0.81 0.83 0.83 0.76 0.60 0.51 0.46 0.40 0.33 0.33 0.36 0.39 0.44 0.47 0.43 0.41 0.44 0.44 0.43", "LAK, whole hole": "0.00 0.00 0.00 0.01 0.03 0.09 0.22 0.38 0.52 0.61 0.63 0.63 0.67 0.66 0.68 0.71 0.75 0.84 0.88 0.76 0.65 0.65 0.62 0.60 0.60 0.55 0.46 0.37 0.34 0.33 0.31 0.28 0.29 0.33 0.36 0.40 0.41 0.37 0.36 0.39 0.38"}, "peaks_in_eV_(and_Mb)": {"r²SCAN, whole hole": "536.9 (0.92), 545.8 (0.42)", "r²SCAN, half a hole": "532.5 (0.69), 534.2 (0.71), 536.8 (1.08), 545.5 (0.47)", "LAK, whole hole": "536.9 (0.88), 545.8 (0.42)"}, "edge_eV": {"r²SCAN, whole hole": 531.16, "r²SCAN, half a hole": 530.88, "LAK, whole hole": 531.09}, "mean_energy_eV": {"r²SCAN, whole hole": 538.4, "r²SCAN, half a hole": 538.5, "LAK, whole hole": 538.42}}, "absorption_with_the_defect": {"cross-section_in_Mb_at_every_0.5_eV_from_528_eV": {"r²SCAN, whole hole": "0.00 0.00 0.00 0.01 0.05 0.14 0.27 0.43 0.57 0.61 0.61 0.66 0.72 0.75 0.75 0.71 0.77 0.87 0.88 0.85 0.72 0.62 0.56 0.52 0.53 0.52 0.47 0.41 0.37 0.36 0.32 0.29 0.29 0.29 0.30 0.29 0.29 0.30 0.33 0.38 0.41", "r²SCAN, half a hole": "0.00 0.00 0.01 0.06 0.13 0.22 0.35 0.51 0.64 0.67 0.65 0.68 0.77 0.82 0.77 0.79 0.92 1.01 1.04 1.00 0.90 0.80 0.73 0.72 0.71 0.64 0.56 0.51 0.49 0.43 0.38 0.36 0.35 0.35 0.34 0.32 0.32 0.35 0.40 0.44 0.43", "LAK, whole hole": "0.00 0.00 0.00 0.01 0.07 0.16 0.28 0.43 0.55 0.58 0.59 0.64 0.69 0.71 0.71 0.70 0.77 0.84 0.84 0.80 0.67 0.59 0.53 0.51 0.51 0.50 0.46 0.40 0.36 0.35 0.32 0.30 0.29 0.29 0.29 0.29 0.28 0.30 0.33 0.38 0.41"}, "peaks_in_eV_(and_Mb)": {"r²SCAN, whole hole": "534.7 (0.76), 536.8 (0.88)", "r²SCAN, half a hole": "534.5 (0.82), 537.1 (1.04)", "LAK, whole hole": "536.7 (0.85)"}, "edge_eV": {"r²SCAN, whole hole": 530.95, "r²SCAN, half a hole": 530.61, "LAK, whole hole": 530.88}, "mean_energy_eV": {"r²SCAN, whole hole": 538.12, "r²SCAN, half a hole": 538.15, "LAK, whole hole": 538.12}}, "change_from_the_perfect_film_eV": {"edge": {"r²SCAN, whole hole": -0.21, "r²SCAN, half a hole": -0.27, "LAK, whole hole": -0.21}, "mean energy": {"r²SCAN, whole hole": -0.28, "r²SCAN, half a hole": -0.35, "LAK, whole hole": -0.3}}, "run_times": ["r²SCAN ground state, with core levels and field gradients, in VASP, 2 runs (167 to 168 atoms): 549 to 643 s each on 16 vCPUs (AMD EPYC).", "r²SCAN single point with a core hole, and its absorption at that density, in VASP, 2 runs (167 to 168 atoms): 2,182 to 2,188 s each on 16 vCPUs (Intel Xeon).", "r²SCAN single point with half a core hole, and its absorption at that density, in VASP, 2 runs (167 to 168 atoms): 1,820 to 2,417 s each on 16 vCPUs (AMD EPYC, Intel Xeon).", "LAK single point with a core hole, and its absorption at that density, in VASP, 2 runs (167 to 168 atoms): 2,255 to 2,655 s each on 16 vCPUs (AMD EPYC).", "LAK ground state, with core levels and field gradients, in VASP, 2 runs (167 to 168 atoms): 531 to 706 s each on 16 vCPUs (AMD EPYC, Intel Xeon)."]}